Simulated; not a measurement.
{"material": "amorphous Ge₅Se₉₅", "family": "infrared chalcogenide glasses", "design": {"base": "Se", "second": "Ge", "second_percent": 5, "third": null, "third_percent": 0, "fourth": null, "fourth_percent": 0}, "nominal_atomic_percent": {"Ge": 5.0, "Se": 95.0}, "method": "One cell of this glass, which learned potentials quenched from the melt and DFT then relaxed. One cell's values scatter about the glass's. The melts were cooled under a load, which was chosen to bring six trial glasses near their measured densities. So fast a quench leaves more disorder than a real glass has, and the composition may really crystallise or unmix. VASP then calculated the cells in r²SCAN+rVV10 at one k-point, without spin. A cell counts as relaxed if no force is over 0.15 eV/Å. A learned potential proposes how the ions follow a strain or a field, and directions in which it slides are pinned. That can leave one cell's modulus a fifth too high. The moduli are Voigt's averages, an upper bound. Neighbours are counted within 0.4 Å of the sum of their covalent radii but not across four-membered rings, and their means are over the atoms. The mean bond length averages each kind of bond's median. The formation energy is from the elements' crystals and molecules, whose runs had their own cutoff and k-meshes, with no correction. The electrons' responses are plain r²SCAN's. The spectrum is of independent electrons on a finer mesh, with the empty bands raised by HSE06's shift. Tauc's line is fitted where α is 100,000 to 400,000 per cm. The index is at 1550 nm, from that spectrum alone. The index leaves out the defects' absorption, below the Tauc gap or under 0.25 eV in r²SCAN. A nearly gapless cell's index can be a fifth from the others'.", "check_against_measurements": {"summary": "Against measurements on chalcogenide films and glasses, this method's mean error, and its root-mean-square error in a change, were: density 3% low and 4% (32 cases, and 1 with no value); Young's modulus 14% low and 20% (32 cases); index 7% high and 11% (18 cases); dielectric constant κ 4% high and 24% (8 cases, and 2 with no value); Tauc gap 22% low and 29% (27 cases). Over amorphous materials of all sorts, they were 1% high and 2% for 50 bond lengths, and 1% high and 13% for 53 coordination numbers. Between like materials the Tauc gap did no better than predicting no change. There were too few cases to judge dielectric constant κ. No formation energy or thermal conductivity was compared.", "properties": {"density": {"bar": "met", "least_change_taken_as_resolved": "10%"}, "Young's modulus": {"bar": "missed, with an error in a change of 20%, against a bar of 13% and 44% for predicting no change", "least_change_taken_as_resolved": "22%"}, "refractive index": {"bar": "missed, with an error in a change of 11%, against a bar of 3.5% and 22% for predicting no change", "least_change_taken_as_resolved": "13%"}, "mean bond length": {"bar": "missed, with an error in a change of 2.7% among films, against a bar of 2% and 22% for predicting no change", "least_change_taken_as_resolved": "4%"}, "mean coordination number": {"bar": "missed, with an error in a change of 13% (15% among films), against a bar of 10% and 69% for predicting no change", "least_change_taken_as_resolved": "17%"}}, "failed": {"Tauc gap, between like materials": "an error in a change of 29%, against a bar of 9% and 24% for predicting no change"}}, "atoms_in_the_cell": {"Ge": 5, "Se": 95}, "density_g_per_cm3": 4.248, "youngs_modulus_gpa": 13.224, "mean_coordination": 2.1, "mean_bond_length_angstrom": 2.365, "formation_energy_ev_per_atom": 0.056, "bulk_modulus_gpa": 11.086, "shear_modulus_gpa": 5.081, "failures": [], "structure_from_the_learned_potential": {"cubic_cell_side_angstrom": 14.563, "positions_angstrom": {"Ge": [[14.205, 11.301, 10.09], [13.364, 6.825, 6.801], [2.184, 6.035, 7.746], [5.962, 14.252, 11.135], [6.205, 7.18, 3.61]], "Se": [[10.232, 2.202, 14.457], [13.679, 3.84, 1.309], [12.948, 5.84, 2.236], [13.227, 10.779, 1.838], [11.714, 0.764, 0.89], [1.449, 9.791, 13.229], [0.751, 13.229, 13.395], [2.494, 3.89, 0.179], [1.59, 12.814, 1.026], [14.07, 7.957, 8.802], [8.146, 2.128, 9.333], [8.661, 2.596, 1.727], [7.681, 11.801, 2.095], [1.905, 2.462, 7.731], [6.917, 1.121, 12.816], [0.727, 6.114, 9.653], [5.277, 10.168, 14.186], [4.161, 3.169, 13.219], [11.459, 5.49, 7.354], [4.877, 1.005, 9.491], [0.795, 10.26, 4.984], [2.497, 7.096, 3.429], [8.659, 14.067, 6.644], [8.725, 0.668, 2.924], [3.056, 1.031, 5.011], [5.735, 5.336, 14.217], [10.099, 2.696, 10.499], [7.619, 9.055, 3.989], [10.973, 11.334, 1.9], [5.788, 4.486, 10.637], [7.684, 3.797, 7.729], [3.112, 8.148, 7.089], [12.387, 7.584, 13.694], [14.225, 12.919, 2.324], [12.671, 8.339, 5.089], [4.825, 12.478, 14.161], [0.908, 4.148, 13.033], [4.084, 7.859, 11.728], [1.826, 11.275, 9.194], [10.572, 8.816, 6.012], [12.647, 2.114, 2.579], [7.327, 6.994, 0.468], [6.821, 8.835, 7.569], [11.369, 4.485, 5.174], [5.711, 12.454, 4.999], [10.694, 11.176, 8.817], [9.161, 9.428, 13.928], [12.92, 10.693, 8.11], [11.599, 13.453, 11.472], [10.42, 2.431, 5.678], [1.003, 8.875, 3.078], [2.397, 7.66, 13.385], [13.513, 13.537, 6.331], [3.584, 4.097, 7.931], [4.402, 7.627, 2.113], [14.407, 2.067, 13.042], [4.159, 12.911, 11.962], [13.345, 3.502, 9.128], [4.189, 13.731, 8.131], [7.323, 12.766, 8.029], [7.528, 13.946, 1.252], [1.858, 13.545, 8.404], [7.109, 5.416, 12.25], [14.091, 1.159, 5.764], [1.748, 0.624, 12.665], [11.744, 13.191, 4.72], [4.999, 3.188, 2.58], [7.173, 9.943, 12.805], [5.174, 1.289, 14.347], [7.908, 7.028, 8.552], [11.04, 11.206, 11.142], [11.996, 6.235, 11.791], [13.965, 9.852, 12.013], [0.657, 5.655, 5.9], [0.772, 2.414, 9.798], [7.879, 13.045, 10.308], [4.693, 0.878, 3.451], [4.707, 8.973, 8.598], [11.858, 1.666, 9.31], [8.767, 7.856, 10.595], [11.172, 6.657, 0.915], [8.099, 2.766, 5.654], [3.755, 5.9, 10.544], [11.097, 7.772, 10.25], [10.345, 11.464, 14.198], [13.798, 13.602, 10.554], [7.763, 5.797, 2.429], [9.338, 7.451, 4.513], [5.7, 5.772, 5.465], [2.102, 12.14, 4.662], [5.584, 11.22, 2.94], [3.936, 11.374, 6.012], [0.879, 1.229, 3.848], [4.103, 4.49, 4.266], [9.949, 12.202, 5.737]]}}, "structure_relaxed_by_dft": {"cubic_cell_side_angstrom": 14.541, "positions_angstrom": {"Ge": [[14.296, 11.353, 10.047], [13.359, 6.744, 6.746], [2.207, 5.97, 7.625], [5.993, 14.368, 11.163], [6.241, 7.097, 3.652]], "Se": [[10.346, 1.755, 14.106], [13.71, 3.755, 1.637], [12.607, 5.714, 2.243], [13.187, 10.892, 1.675], [11.898, 0.556, 0.841], [1.58, 9.846, 13.093], [0.778, 13.315, 13.376], [2.32, 4.03, 0.251], [1.578, 12.887, 1.037], [14.128, 7.928, 8.693], [8.13, 2.111, 9.118], [8.824, 2.529, 1.241], [7.506, 11.795, 2.087], [1.885, 2.414, 7.731], [6.855, 1.239, 12.883], [0.856, 6.135, 9.591], [5.287, 10.177, 14.027], [3.97, 3.52, 13.102], [11.381, 5.497, 7.302], [4.938, 1.099, 9.479], [0.798, 10.287, 4.896], [2.52, 7.152, 3.308], [8.561, 14.017, 6.691], [8.512, 0.783, 2.696], [3.11, 1.014, 5.109], [5.603, 5.475, 14.298], [10.04, 2.783, 10.281], [7.623, 9.009, 4.092], [10.949, 11.335, 2.031], [5.826, 4.268, 10.836], [7.424, 3.718, 7.541], [3.175, 8.089, 6.95], [12.301, 7.434, 13.593], [14.187, 12.998, 2.329], [12.708, 8.293, 5.041], [4.769, 12.48, 14.064], [0.725, 4.278, 13.081], [4.212, 7.831, 11.583], [1.941, 11.335, 9.149], [10.68, 8.878, 6.05], [12.466, 1.987, 2.607], [7.411, 6.958, 0.564], [7.015, 8.153, 7.405], [11.33, 4.397, 5.15], [5.723, 12.342, 5.172], [10.796, 11.444, 8.922], [9.148, 9.676, 14.01], [12.941, 10.697, 8.128], [11.919, 13.048, 12.086], [10.294, 2.382, 5.71], [1.139, 9.009, 2.924], [2.533, 7.747, 13.302], [13.466, 13.673, 6.486], [3.603, 4.033, 7.912], [4.499, 7.638, 2.09], [14.283, 2.153, 13.008], [4.188, 12.945, 11.844], [13.352, 3.628, 9.024], [4.258, 13.747, 8.193], [7.419, 12.694, 8.232], [7.072, 13.962, 1.308], [1.923, 13.633, 8.487], [7.095, 5.346, 12.393], [13.998, 1.323, 5.862], [1.676, 0.766, 12.627], [11.781, 13.201, 4.831], [4.929, 3.144, 2.53], [7.248, 10.025, 12.737], [4.93, 1.533, 14.15], [7.875, 6.62, 8.961], [10.983, 11.02, 11.193], [12.147, 6.074, 11.655], [14.062, 9.805, 11.874], [0.644, 5.526, 5.833], [0.72, 2.387, 9.769], [8.024, 13.296, 10.458], [4.54, 0.816, 3.359], [4.908, 8.779, 8.352], [11.82, 1.805, 9.082], [8.945, 7.822, 10.675], [10.995, 6.302, 0.645], [8.004, 2.764, 5.442], [3.906, 5.842, 10.451], [11.246, 7.594, 10.111], [9.963, 11.882, 14.505], [13.497, 13.59, 10.426], [7.785, 5.677, 2.498], [9.323, 7.415, 4.746], [5.592, 5.676, 5.475], [2.075, 12.218, 4.793], [5.52, 11.132, 3.122], [3.872, 11.348, 6.134], [0.915, 1.244, 4.028], [3.996, 4.464, 4.171], [9.938, 12.227, 5.808]]}}, "run_times": ["melt and quench on a learned NEP in LAMMPS, and an anneal on PET-MAD-S 1.6, 6 runs (100 atoms): 659 to 1,454 s each on 4 vCPUs (AMD EPYC, Intel Xeon).", "r²SCAN+rVV10 relaxation in VASP, 6 runs (100 atoms): 532 to 2,334 s each on 16 vCPUs (AMD EPYC, Intel Xeon).", "r²SCAN response to a field in VASP, 4 runs (100 atoms): 1,470 to 2,421 s each on 16 vCPUs (AMD EPYC, Intel Xeon).", "r²SCAN+rVV10 force constants in VASP, 4 runs (100 atoms): 501 to 752 s each on 16 vCPUs (AMD EPYC).", "r²SCAN+rVV10 elastic constants in VASP, 6 runs (100 atoms): 792 to 1,431 s each on 16 vCPUs (AMD EPYC, Intel Xeon).", "HSE06 levels in VASP, 4 runs (100 atoms): 128 to 249 s each on 16 vCPUs (AMD EPYC).", "r²SCAN optical spectrum in VASP, 4 runs (100 atoms): 661 to 989 s each on 16 vCPUs (AMD EPYC)."]}